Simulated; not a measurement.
{"formula": "YSc3O6", "space_group": "Ia-3", "property": "doping limits", "method": {"name": "r²SCAN supercells of the charged native defects, at one k-point, corrected for their size, and set against HSE06's band edges, with the energies of some that come near setting a limit from a larger supercell of 160 atoms", "program": "VASP 6.6.1, with our DFT code for the band edges and the permittivity, and pydefect 0.10.1 for the correction", "known_error": "Where two crystals' limits differed by 0.75 eV or more, the one with the lower value had reached the higher measured carrier density in 26 of 26 p-type pairs, mostly against three oxides, and 36 of 47 n-type ones, and in wide gaps the limits can be too hopeful by 0.7 eV or more."}, "notes": ["The limits are from vacancies of Y, Sc and O; interstitial Y, Sc and O; the antisites O on Y, O on Sc, Y on O and Sc on O. Net charges are in brackets, with any spin. With its electrons paired, each is taken at its usual charges, or, if it has none, at growing charges of both signs, up to one that is too great for it, and beyond 4 only as far as its ions' full charges lead. Unpaired electrons are tried where one of those states has a level for them. A listed state needn't be the defect's stable one anywhere in the gap, and at a high charge may include carriers that the host traps beside it. The supercell has 80 atoms, and its images lie 10.0 Å apart. There, at one mean-value k-point, away from Γ, VASP relaxed 83 defect structures with PBEsol, and then, with r²SCAN, each defect's best at each charge that it held. A relaxation stops, often at its first step in the second functional, once it is predicted to gain under 4 meV more in the first or 8 meV in the second, and that gain is counted. One that runs out of steps may have up to 50 meV left. The size correction (after Kumagai and Oba) uses a static permittivity of 17.1.", "A limit is the Fermi level at which the first of these native defects costs nothing, and says nothing of whether a dopant dissolves or is shallow.", "The remaining notes are on the crystal's structure and ground state.", "The gap in r²SCAN is typically 20 to 30% too narrow, by our tests."], "caution": "Some of these results are doubtful; see the notes after them.", "values": {"host_band_gap_eV": 5.41, "p_type_limit_above_valence_band_eV": 0.72, "n_type_limit_below_conduction_band_eV": -0.33, "growth_for_these_limits": "the best for each doping"}, "structure": {"cell": {"a": 10.032}, "sites": [["Y", "8a", 0, 0, 0], ["Sc", "24d", 0.2804, 0, 0.25], ["O", "48e", 0.1022, 0.1484, 0.6318]], "relaxed_in": "r²SCAN", "starting_structure": "an ordered model of a disordered alloy, made by putting other elements into a structure from the Materials Project or the Crystallography Open Database and relaxing it with the learned potential PET-OMat"}, "ground_state": {"method": "r²SCAN", "program": "our DFT code", "energy_above_hull_meV_per_atom": 33, "magnetic_order": "none"}, "notes_on_the_results": {"notes": ["Aligned by the mean electrostatic potential, HSE06's valence-band top lies 0.69 eV below r²SCAN's, and its conduction-band bottom 0.54 eV above r²SCAN's, whose gap is 4.19 eV with the supercell's settings. The chemical potentials are bounded by the crystal's competing phases, calculated in our DFT code with r²SCAN at 0 K, and by O₂ at 1000 K and 1 bar, with free energies from CODATA and the NIST-JANAF tables. Any lower form of its own formula is ignored. These energies put the crystal 33 meV per atom above its competing phases of other formulas, so it is taken as level with them, which narrows the chemical potentials' range or fixes them.", "With r²SCAN, VASP also relaxed the defects that come within 0.2 eV of setting a limit in a larger supercell, of 160 atoms whose images lie 14.2 Å apart, and corrected them likewise. That changed their energies by +0.02 eV for the O vacancy (2+), +0.06 eV for interstitial Sc (3+), −0.15 eV for interstitial O (2−) and +0.09 eV for the Sc vacancy (3−). The results include those changes, while the structures and the other defects' energies are the first cell's. The first cell alone gave a p-type limit of 0.73 eV and an n-type limit of −0.40 eV. In our tests, doubling the cell once more moved such defects' pinning levels by 0.03 eV on average, either way, and by 0.16 at most.", "p-type limit: 0.72 eV, counted from the valence-band top into the gap. With the Fermi level there, the O vacancy (2+) costs nothing. This is with chemical potentials, counted from the elements at 0 K, of −8.04 eV for Y, −7.99 eV for Sc and −1.10 eV for O, in equilibrium with O₂ gas at 1000 K and 1 bar, solid Sc₂O₃ from the Materials Project and solid Y₃ScO₆ (structure by analogy).", "In that growth, with the Fermi level at the valence-band top, the formation energies, in the order in which the donors would pin it, are −1.45 eV for the O vacancy (2+), −2.07 eV for interstitial Sc (3+), −2.59 eV for Sc on O (5+), −1.48 eV for Y on O (5+), −0.10 eV for interstitial Y (3+), 0.05 eV for Sc on O (4+, spin 1/2), 1.55 eV for Y on O (4+, spin 1/2), 1.93 eV for interstitial Sc (2+, spin 1/2), 4.38 eV for Sc on O (3+), 1.78 eV for the O vacancy (+, spin 1/2), 4.05 eV for interstitial Y (2+, spin 1/2), 4.94 eV for O on Sc (2+, spin 1/2), 7.58 eV for Y on O (3+), 5.51 eV for O on Y (2+, spin 1/2), 8.44 eV for Sc on O (2+, spin 1/2), 11.19 eV for Y on O (2+, spin 1/2), 5.64 eV for O on Sc (+, spin 1), 6.18 eV for O on Y (+, spin 1), 13.64 eV for Sc on O (+, spin 1) and 15.38 eV for Y on O (+, spin 1). Around the O vacancy (2+), its 3 nearest Sc (at first 2.08 to 2.24 Å away) move about 0.25 Å outwards, and its nearest Y (at first 2.24 Å away) moves about 0.15 Å outwards.", "n-type limit: −0.33 eV, counted from the conduction-band bottom into the gap, and so inside the band. Only with the Fermi level there would interstitial O (2−) cost nothing. In a gap this wide, the error in that edge leaves it open whether n-type doping is hindered. This is with chemical potentials, counted from the elements at 0 K, of −0.05 eV for Y, 0.00 eV for Sc and −6.43 eV for O, in equilibrium with elemental Sc, solid Sc₂O₃ from the Materials Project and solid Y₃ScO₆ (structure by analogy).", "In that growth, with the Fermi level at the conduction-band bottom, the formation energies, in the order in which the acceptors would pin it, are 0.66 eV for interstitial O (2−), 1.89 eV for the Sc vacancy (3−), 2.02 eV for the Y vacancy (3−), 3.88 eV for O on Y (5−), 4.04 eV for O on Sc (5−), 6.75 eV for O on Y (4−, spin 1/2), 6.92 eV for O on Sc (4−, spin 1/2), 6.11 eV for Sc on O (3−), 6.57 eV for Y on O (3−), 5.85 eV for the Sc vacancy (2−, spin 1/2), 6.13 eV for the Y vacancy (2−, spin 1/2), 9.32 eV for O on Y (3−), 9.37 eV for O on Sc (3−), 6.93 eV for Y on O (2−, spin 1/2), 4.65 eV for Sc on O (−), 4.66 eV for interstitial O (−, spin 1/2), 12.41 eV for O on Sc (2−, spin 1/2), 12.66 eV for O on Y (2−, spin 1/2), 6.51 eV for Y on O (−, spin 1), 15.67 eV for O on Sc (−) and 16.41 eV for O on Y (−). Where a defect costs more at a greater charge, by these energies it never takes that charge with the Fermi level in the gap. Interstitial O (2−) has 3 Sc at 2.04 Å, 1 Y at 2.20 Å and 3 O at 2.44 Å.", "HSE06 often falls short in a gap this wide. DD-RSH-CAM, a hybrid whose exact exchange follows the crystal's screening in r²SCAN, puts the band edges 7.0 eV apart, by our DFT code and without spin–orbit coupling. In oxides that is often 0.5 eV or more too wide. With its edges in place of HSE06's, the same defects would give a p-type limit of 1.56 eV and an n-type limit of 0.42 eV. In our tests on four oxides and nitrides, published n-type limits lay within about 0.2 eV of DD-RSH-CAM's, and three p-type ones between the two hybrids'.", "O on Y (3+) and O on Sc (3+) are left out, since each doesn't hold that charge here, and takes electrons from the valence band or from distant atoms. Sc on O (2−) is left out, since it doesn't hold that charge here, and gives electrons to the conduction band or to distant atoms. Whether a defect holds a charge was tested only in PBEsol or r²SCAN, so a state that is left out might be held with the Fermi level between r²SCAN's band edge and HSE06's. The n-type limit lies beyond r²SCAN's own band edge, so such a state could pin the Fermi level sooner. A hole or an electron in a wide orbital that is made of a band's own states is taken to move with that band's edge from r²SCAN to HSE06. The formation energies above include that change, which is 0.54 eV for Y on O (2−, spin 1/2) and 1.07 eV for Sc on O (3−)."]}, "run_times": {"this_property": ["Our DFT code, r²SCAN single point (40 atoms, 3×3×3 k-mesh): 6 s on 16 vCPUs (AMD EPYC).", "Our DFT code, HSE06 single point with band energies (40 atoms, 3×3×3 k-mesh, bands at 4 k-points): 2.9 min on 16 vCPUs (AMD EPYC).", "Our DFT code, r²SCAN single point with band energies (40 atoms, 32 k-points, bands at 4 k-points): 40 s on 4 vCPUs (Intel Xeon Platinum 8259CL).", "Our DFT code, r²SCAN DFPT Γ-point phonons, permittivity and Born charges with their ground state (40 atoms, 3×3×3 k-mesh, further k-points of its own for the field's response): 1.7 min on 16 vCPUs (AMD EPYC).", "pydefect, finite-size charge corrections, 136 runs: 1 to 4 s each on 4 vCPUs, summing to 5.7 min.", "Our DFT code, r²SCAN DFPT permittivity and Born charges with their ground state (40 atoms, 3×3×3 k-mesh, further k-points of its own for the field's response): 27 s on 16 vCPUs (AMD EPYC).", "Our DFT code, RPA@r²SCAN dielectric matrix at one q-point with its ground state (40 atoms, 1 k-point, 2,106 empty bands, 100 eV screening cutoff): 77 s on 16 vCPUs (AMD EPYC).", "Our DFT code, DD-RSH-CAM single point (40 atoms, 3×3×3 k-mesh): 69 s on 16 vCPUs (AMD EPYC).", "Our DFT code, DD-RSH-CAM's screened stand-in single point with band energies (40 atoms, 3×3×3 k-mesh, bands at 4 k-points): 5.2 min on 16 vCPUs (Intel Xeon).", "Its runs, timed or not, include those on the perfect crystal, and any on an element, but not those behind its hull of competing phases."]}}